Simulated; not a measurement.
{"formula": "YSc5In4", "space_group": "P4/mmm", "property": "plasma frequency and Fermi velocity", "method": {"name": "r²SCAN", "program": "The DFT code and BoltzTraP2 26.3.1", "known_error": "In our tests on 28 metals, its plasma frequencies missed the measured ones by 13% in the median and were mostly too high, most of all in the magnets Fe and FeSn, at 1.7 and 2.6 times the measured."}, "notes": ["BoltzTraP2 interpolated the bands from 184 irreducible k-points. The sums over the Fermi surface are at 300 K, without spin–orbit coupling. The plasma frequency is Drude's, unscreened. All electrons are taken to have one mean free path λ, which isn't calculated. Correlations that make electrons heavier are left out.", "These are the figures of the magnetic order that is given, and can change much with that order.", "The remaining notes are on the crystal's structure and ground state.", "r²SCAN can give a metal moments that are too large, or that the real one lacks, and can choose the wrong order."], "caution": "The crystal's structure or ground state is in some doubt; see the notes after the results.", "structure": {"cell": {"a": 3.314, "c": 21.537}, "sites": [["Y", "1a", 0, 0, 0], ["Sc", "1d", 0.5, 0.5, 0.5], ["Sc", "2h", 0.5, 0.5, 0.1166], ["Sc", "2h", 0.5, 0.5, 0.3076], ["In", "2g", 0, 0, 0.2119], ["In", "2g", 0, 0, 0.4037]], "relaxed_in": "r²SCAN", "starting_structure": "a calculated one from the Alexandria database"}, "values": {"plasma_frequency_eV": 2.67, "rms_fermi_velocity_1e5_m_per_s": 3.29, "resistivity_times_mean_free_path_1e-16_ohm_m2": 27.4, "lowest_plasma_frequency_eV": 0.26, "highest_plasma_frequency_eV": 3.26, "resistivity_times_mean_free_path_along_best_axis_1e-16_ohm_m2": 18.3, "resistivity_times_mean_free_path_along_worst_axis_1e-16_ohm_m2": null}, "ground_state": {"method": "r²SCAN", "program": "dft", "energy_above_hull_meV_per_atom": 107, "magnetic_order": "antiferromagnetic", "kind_of_order_is_decided_in_this_method": false}, "notes_on_the_results": {"notes": ["The plasma frequency is 3.26 eV in the ab plane and 0.26 along c, with a root mean square of 2.67. On their own k-mesh, these sums have 0.59 states per eV and atom at the Fermi level.", "The resistivity times λ is 18.3 × 10⁻¹⁶ Ω m² in the ab plane and 1900 along c, with a harmonic mean of 27.4. A product of over 999 isn't given as a value, since it is only rough, and the k-mesh's noise can make it far too low.", "The remaining notes are on the crystal's structure and ground state.", "The magnetic order is undecided, since the lowest states are too close to rank with confidence."]}, "run_times": {"this_property": ["r²SCAN single point with band energies, 5 runs (20 atoms, 242 k-points, spin-polarised): from 48 s (bands at 36 k-points) to 3.5 min (bands at 320 k-points) on 16 vCPUs, summing to 11 min.", "BoltzTraP2, band interpolation and Boltzmann transport, 3 runs (20 atoms): from 10 s (36 bands, 36 irreducible k-points) to 13 s (38 bands, 184 irreducible k-points) on 4 vCPUs (Intel Xeon), summing to 36 s.", "Together these used 2.8 vCPU-hours."]}}